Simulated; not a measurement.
{"formula": "CuAlCl4", "space_group": "P-42c", "property": "point defect", "of": {"defect": "interstitial H"}, "method": {"name": "DD-RSH-CAM supercell at one k-point, with the atoms held where r²SCAN left them after a search in PBEsol, and corrected for its size", "program": "VASP 6.6.1, with our DFT code for the band gap and the permittivities, and pydefect 0.10.1 for the correction", "known_error": "Hydrogen's levels were 0.13 eV from measured ones on average in eight semiconductors, though in wide gaps it came out deep where a shallow state is also seen."}, "notes": ["Charges from +1 to −1 were calculated, in a supercell of 48 atoms whose images lie 10.9 Å apart. There, at one mean-value k-point, away from Γ, VASP relaxed eleven defect structures with PBEsol, and then, with r²SCAN, the best at each charge that the defect held. A relaxation stops, often at its first step in the second functional, once it is predicted to gain under 4 meV more in the first or 8 meV in the second, and that gain is counted. One that runs out of steps may have up to 50 meV left. The size correction (after Kumagai and Oba) uses a static permittivity of 4.1 to 5.4 by axis.", "Only its likeliest places were calculated, so a lower one may have been missed. Only the nearest neighbours are listed, so longer bonds may be left out.", "The remaining notes are on the crystal's structure and ground state.", "r²SCAN puts Cu's and Ag's filled d levels too high, so such a compound's gap is typically 1 to 2 eV too narrow, and can close."], "values": {"host_band_gap_eV": 7.38, "stable_charges": [1, 0, -1], "transition_levels": [{"charges": "+1/0", "above_valence_band_eV": 2.98, "below_conduction_band_eV": 4.39}, {"charges": "0/-1", "above_valence_band_eV": 4.62, "below_conduction_band_eV": 2.75}]}, "structure": {"cell": {"a": 5.432, "c": 10.016}, "sites": [["Cu", "2e", 0, 0, 0], ["Al", "2b", 0.5, 0, 0.25], ["Cl", "8n", 0.2329, 0.2711, 0.6278]], "relaxed_in": "r²SCAN", "starting_structure": "a calculated one from the Materials Project"}, "ground_state": {"method": "r²SCAN", "program": "our DFT code", "energy_above_hull_meV_per_atom": 0, "magnetic_order": "none"}, "notes_on_the_results": {"notes": ["VASP then ran DD-RSH-CAM on three of the defect's structures and on the perfect cell, with the atoms held. Those are the states that were stable in r²SCAN or might become so, and the hybrid hasn't tested any other charge. The valence-band top is the perfect cell's highest level, moved by r²SCAN's step from its k-point to the true top, and the gap of 7.4 eV is DD-RSH-CAM's by our DFT code. DD-RSH-CAM's share of exact exchange falls from 100% at short range to 34% at long range, which is the inverse of the crystal's electronic permittivity, and is half way between at 0.4 Å. In our tests DD-RSH-CAM gives Cu₂O its measured gap, but makes those of CuCl, CuBr and CuI 0.5 to 0.8 eV too wide.", "As the Fermi level rises through the gap, the defect's charge goes from +1 to 0, then −1. (+1/0) lies 2.98 eV above the valence-band top and 4.39 eV below the conduction-band bottom. (0/−1) lies 4.62 eV above the valence-band top and 2.75 eV below the conduction-band bottom.", "Counting from the valence-band top, the study from r²SCAN's energies, in HSE06's gap of 4.5 eV, has (+1/0) at 1.20 eV; (0/−1) at 2.21 eV. That puts (+1/0) 3.29 eV and (0/−1) 2.28 eV below HSE06's conduction-band bottom.", "At a charge of +1, it has 1 Cl at 1.45 Å, and one Cu atom has moved 0.8 Å away from it. At a charge of 0, with one unpaired electron and 86% of the atoms' spin on one Cu, it has 1 Cu at 1.55 Å and 1 Al at 1.85 Å. At a charge of −1, it has 1 Cu at 1.59 Å and 1 Al at 1.66 Å."]}, "run_times": {"this_property": ["Our DFT code, r²SCAN DFPT permittivity and Born charges with their ground state (12 atoms, 36 k-points, further k-points of its own for the field's response): 15 s on 16 vCPUs (AMD EPYC).", "Our DFT code, RPA@r²SCAN dielectric matrix at one q-point with its ground state (12 atoms, 2 k-points, 1,233 empty bands, 150 eV screening cutoff): 30 s on 16 vCPUs (Intel Xeon).", "Our DFT code, DD-RSH-CAM single point (12 atoms, 18 k-points): 34 s on 16 vCPUs (Intel Xeon).", "Our DFT code, DD-RSH-CAM's screened stand-in single point with band energies (12 atoms, 18 k-points, bands at 1 k-point): 32 s on 16 vCPUs (Intel Xeon).", "Our DFT code, r²SCAN single point (12 atoms, 36 k-points): 6 s on 4 vCPUs (Intel Xeon 6975P-C).", "Our DFT code, HSE06 single point with band energies (12 atoms, 18 k-points, bands at 1 k-point): 29 s on 16 vCPUs (AMD EPYC).", "Our DFT code, r²SCAN single point with band energies (12 atoms, 64 k-points, bands at 4 k-points): 13 s on 4 vCPUs (AMD EPYC).", "Our DFT code, r²SCAN DFPT Γ-point phonons, permittivity and Born charges with their ground state (12 atoms, 36 k-points, further k-points of its own for the field's response): 62 s on 4 vCPUs (Intel Xeon 6975P-C).", "pydefect, finite-size charge corrections, 13 runs: 1 to 4 s each on 4 vCPUs, summing to 31 s.", "Its runs, timed or not, include those on the perfect crystal, and the semilocal search for the defect's structures."]}}